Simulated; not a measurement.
{"formula": "MgTiPt2Bi2", "space_group": "I-42d", "property": "band gap", "method": {"name": "HSE06, without phonons or spin–orbit coupling, but for the values that name the coupling", "program": "dft", "known_error": "In our tests HSE06 closed several narrow gaps, of up to 0.3 eV, and an optical one of 0.75 eV. A zero can also be false where the real crystal has a lower symmetry."}, "notes": ["The change that spin–orbit coupling makes to the gap is from HSE06 made self-consistent with it.", "A gap that the coupling opens usually lies between inverted bands."], "caution": "The crystal's structure or ground state is in some doubt; see the notes after the results.", "structure": {"cell": {"a": 6.382, "c": 12.836}, "sites": [["Mg", "4a", 0, 0, 0], ["Ti", "4b", 0, 0, 0.5], ["Pt", "8d", 0.2745, 0.25, 0.125], ["Bi", "8c", 0, 0, 0.2423]], "relaxed_in": "r²SCAN", "starting_structure": "a calculated one from the Open Quantum Materials Database"}, "values": {"band_gap_eV": 0.0, "band_gap_with_spin_orbit_eV": 0.07}, "ground_state": {"method": "r²SCAN", "program": "dft", "energy_above_hull_meV_per_atom": 4, "band_gap_eV": 0.0, "band_gap_with_spin_orbit_eV": 0.0, "magnetic_order": "none"}, "notes_on_the_results": {"notes": ["The bands touch, cross or nearly do, so any gap is under 0.05 eV.", "The band edges aren't followed once the gap has closed, so how far the bands overlap or have crossed is unknown.", "The remaining notes are on the crystal's structure and ground state.", "The ground state's bands, in r²SCAN, touch or overlap only slightly, and that functional can close a real gap."]}, "run_times": {"this_property": ["HSE06 single point with band energies (12 atoms, 75 k-points, bands at 8 k-points): 54 s on 16 vCPUs (AMD EPYC).", "HSE06+SOC single point with band energies, 4 runs (12 atoms, 75 k-points): from 3.9 min (bands at 4 k-points) to 5.1 min (bands at 14 k-points) on 32 vCPUs (AMD EPYC), summing to 19 min.", "Together these used 10 vCPU-hours."]}}